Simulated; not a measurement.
{"formula": "Ba3Fe2WO9", "space_group": "P6_3mc", "property": "band gap", "method": {"name": "HSE06, without phonons or spin–orbit coupling, but for the values that name the coupling", "program": "dft", "known_error": "In our tests on 44 magnetic insulators of 3d metals, HSE06 missed the measured gap, mostly an edge of absorption, by 0.7 eV on average, and was usually too wide."}, "notes": ["Excitations within a partly filled d shell can absorb light far below this gap.", "That is with the moments along c, and is only an estimate, since a magnet's band edges may be other states in the two methods.", "The remaining notes are on the crystal's structure and ground state.", "r²SCAN+U can choose the wrong magnetic order, or give one to a crystal that really has none."], "values": {"band_gap_eV": 3.58, "gap_type": "direct", "valence_top_at": "Γ", "conduction_bottom_at": "Γ", "least_direct_gap_eV": 3.58, "band_gap_with_spin_orbit_eV": 3.55, "sizes_of_the_largest_moments_within_atomic_spheres_μB": {"Fe": 3.92}}, "structure": {"cell": {"a": 5.778, "c": 14.167}, "sites": [["Ba", "2a", 0, 0, 0], ["Ba", "2b", "1/3", "2/3", 0.147], ["Ba", "2b", "1/3", "2/3", 0.8361], ["Fe", "2a", 0, 0, 0.2389], ["Fe", "2b", "1/3", "2/3", 0.6036], ["W", "2b", "1/3", "2/3", 0.4048], ["O", "6c", 0.1652, 0.8348, 0.6677], ["O", "6c", 0.1724, 0.8276, 0.3333], ["O", "6c", 0.484, 0.516, 0.4922]], "relaxed_in": "r²SCAN+U (U = 2.5 eV on Fe and 3 eV on W)", "starting_structure": "a calculated one from the Materials Project"}, "ground_state": {"method": "r²SCAN+U", "program": "dft", "energy_above_hull_meV_per_atom": 0, "band_gap_eV": 2.68, "band_gap_with_spin_orbit_eV": 2.66, "magnetic_order": "antiferromagnetic"}, "notes_on_the_results": {"notes": ["The gap with spin–orbit coupling is HSE06's, less the 0.03 eV that the coupling takes from the gap in r²SCAN+U on this structure."]}, "run_times": {"this_property": ["HSE06 single point with band energies (30 atoms, 32 k-points, bands at 2 k-points, spin-polarised): 3.3 min on 16 vCPUs (Intel Xeon)."]}}